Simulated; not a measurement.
{"title": "The residual resistivity of Ni3Al (L12) with O between the sites, 2.9 for each 100 of all its sites", "composition, at.%": {"Al": 24.3, "Ni": 72.9, "O": 2.8}, "the perfect crystal": "Ni3Al (L12), Pm-3m (221)", "series": ["The residual resistivity of Ni3Al (L12) with O between the sites", "The residual resistivity of Ni3Al (L12) with defects, about 3 for each 100 of all the crystal's sites", "The residual resistivity of conductors with O between the sites, about 3 for each 100 of all the crystal's sites"], "method": "The Kubo–Greenwood formula, summed by our own script on the levels and velocities of plane-wave PAW DFT in VASP 6.6.1, in PBEsol, r²SCAN and LDA, all on structures that PBEsol relaxed at 520 eV on 2×2×2 k-points. Each method has one self-consistent run on each cell, on 8 other inequivalent k-points, at 400 eV, with a Gaussian smearing of 0.1 eV and the PBE PAW datasets O, Al and Ni. The moments are collinear and began parallel, but were free to turn over, and no other magnetic order was tried. Each spin's resistivity is fitted alone, and the two are combined in parallel, as if no spin flipped. PBEsol comes first, since r²SCAN tends to overestimate metals' moments. Since weak moments are easily lost, each run's charge first settled without spin, and moments of 0.4 μB on each Ni then had 20 steps of plain mixing, before Pulay's. The atoms' relaxation lacked that care, and may have had smaller moments or none. A periodic cell conducts perfectly by itself, so each one's conductivity, as a mean over directions, was summed with an added scattering rate η of 0.1 to 0.5 eV (a Lorentzian's half width), and fitted to 1/(ρ + aη) + cη. The result is the cells' mean ρ, and the extrapolation is our own. The atoms are at rest, so it leaves out phonons, as well as grain boundaries, surfaces, spin–orbit coupling and localisation beyond the cell.", "structures found by": "Three supercells of different shapes each had 52 Al and 156 Ni sites. In each, 6 O atoms were put at random, but at least 2.45 Å apart, on images of one place. That place is the lowest that the learned potential PET-MAD found for a lone one, by relaxing it from 5 holes and points between neighbours. Each cell was shaken and relaxed on PET-MAD, and PBEsol then relaxed its atoms and its cell. The disorder is frozen in, and wasn't annealed. We didn't calculate whether the crystal would hold so much, or would hold it in this form, so a real film may instead have other defects, clusters or a second phase.", "our tests": "We compared about 680 of our results with about 3 defects for each 100 sites, in PBEsol, with the dilute limit by another method and program, which they needn't match exactly. In hosts with ample carriers, about 530 defects with no spin gave a median of 0.99 times that limit, with four fifths between 0.78 and 1.22 times, and all between 0.3 and 2.5. Another 70 weak scatterers, whose limit is under 5 µΩ·cm, gave 0.8 to 2.3 times, and 34 that were run with spin 0.2 to 1.9. In semimetals and other hosts with few carriers, 46 gave 0.1 to 3.3 times. That leaves out the cases that we call unresolved and ten whose guests lay in another place, and no larger amount was compared. The functionals share these errors, so their spread is no bound on them.", "lab check": "This method narrowly passed its lab check on crystals. r²SCAN (or PBEsol, for three with moments) was off by a factor of 1.32 on average, where our limit for passing is 1.35, against the measured residual resistivities of 21 crystals with 2 to 26% of vacancies or solutes. It gave 0.6 to 1.3 times the measured value, but 3.5 times for one nitride whose perfect crystal is unstable. It put in the right order all ten pairs that differ only in amount, and whose measured values differ by over 20%. None had interstitials or exchanged atoms, and none was of NiAl, TiN, Ru, Mo, Rh or Ir.", "doubts": ["Its moments began parallel, and its electrons' spins never flip. Unaligned moments or spin–orbit coupling could raise the value. r²SCAN tends to overestimate metals' moments.", "Some of these results are doubtful; see the notes after them."], "results": {"PBEsol": {"the residual resistivity, in µΩ·cm": 84.5, "the same from each cell alone, µΩ·cm": [89.0, 85.0, 79.6], "the same from η of 0.2 to 0.6 eV, µΩ·cm": 96.4, "the same for each spin alone, along the starting moments and against them, as a mean over the cells with spin, µΩ·cm": [260, 130], "the same for the perfect crystal, which should give zero, µΩ·cm": 3.1, "the perfect crystal's for each spin alone, µΩ·cm": [5.5, 7.2], "the perfect crystal's states there": 0.9}, "r²SCAN": {"the residual resistivity, in µΩ·cm": 81.4, "the same from each cell alone, µΩ·cm": [78.5, 85.0, 80.6], "the same from η of 0.2 to 0.6 eV, µΩ·cm": 92.0, "the same for each spin alone, along the starting moments and against them, as a mean over the cells with spin, µΩ·cm": [190, 140], "the same for the perfect crystal, which should give zero, µΩ·cm": 2.2, "the perfect crystal's for each spin alone, µΩ·cm": [3.9, 4.8], "the perfect crystal's states there": 0.55}, "LDA": {"the residual resistivity, in µΩ·cm": 77.8, "the same from each cell alone, µΩ·cm": [81.6, 77.5, 74.2], "the same from η of 0.2 to 0.6 eV, µΩ·cm": 89.8, "the same for each spin alone, along the starting moments and against them, as a mean over the cells with spin, µΩ·cm": [180, 140], "the same for the perfect crystal, which should give zero, µΩ·cm": 4.2, "the perfect crystal's for each spin alone, µΩ·cm": [8.0, 8.7], "the perfect crystal's states there": 1.2}}, "the methods' range, as % of their mean": 8, "the resistivity over the number of defects for each 100 of all the sites, µΩ·cm": {"PBEsol": 29, "r²SCAN": 28, "LDA": 27}, "the relaxed cells, in PBEsol": {"density, g/cm³": 7.64, "the perfect crystal's density, g/cm³": 7.75, "swelling over the perfect crystal with as many sites, % by volume (unsure by 0.5 points or more)": 2.3, "a guest's mean number of host atoms within 1.25 times its distance from the second nearest": {"Al": 2.0, "Ni": 4.0}, "the largest principal strain of any cell against the perfect crystal, at equal volumes, % (unsure by up to 2 points)": 0.1, "shortest and typical distance from an atom of the first element to the nearest of the second, Å": {"O–O": [2.46, 4.77], "O–Al": [1.86, 1.91], "O–Ni": [1.89, 1.9], "Al–Al": [3.28, 3.48], "Al–Ni": [2.32, 2.44], "Ni–Ni": [2.41, 2.47]}}, "the first cell": {"vectors, Å": [[0.003, -10.641, -7.093], [0.0, -7.096, 10.643], [-14.184, 0.002, 0.002]]}, "notes_on_the_results": {"doubts": ["Any ferromagnetism of this crystal is weak, depends on the functional, and may not be the real crystal's."]}, "run_times": ["relaxations with the learned potential PET-MAD, and not DFT, 5 runs (57 to 214 atoms): 27 to 87 s each on 4 vCPUs (AMD EPYC, Intel Xeon).", "PBEsol test for moments, in VASP, 4 runs (208 to 214 atoms): 2,438 to 4,461 s each on 32 vCPUs (AMD EPYC).", "PBEsol relaxation, in VASP, 4 runs (208 to 214 atoms): 3,012 to 14,222 s each on 32 vCPUs (AMD EPYC, Intel Xeon).", "r²SCAN single point with optical matrix elements, in VASP, 6 runs (208 to 214 atoms): 7,233 to 13,413 s each on 32 vCPUs (AMD EPYC, Intel Xeon).", "PBEsol single point with optical matrix elements, in VASP, 6 runs (208 to 214 atoms): 4,655 to 10,230 s each on 32 vCPUs (AMD EPYC, Intel Xeon).", "LDA single point with optical matrix elements, in VASP, 6 runs (208 to 214 atoms): 3,884 to 13,531 s each on 32 vCPUs (Intel Xeon)."]}